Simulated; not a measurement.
{"material": "amorphous SiO₂/largely crystalline HfO₂ with an oxide layer of 75% Ti and 25% Bi", "family": "dipole layers between amorphous silica and largely crystalline hafnia", "design": {"dopant": "Ti", "codopant": "Bi", "share": 25}, "added_cations_1e14_per_cm2": {"Bi": 1.81, "Ti": 5.44}, "method": "Learned potentials made this structure. NEP89 quenched the two films, and PET-MAD relaxed them, and then, with every mass set to 25 u, melted the middle of the stack at 5000 K, held it at 3200 K for 4.5 ps, cooled it to 1400 K in 9 ps and then to 100 K, and relaxed it. r²SCAN at 500 eV (PAW, Γ point, dipole correction) then relaxed it for up to 12 steps, towards 0.12 eV/Å. Atoms tagged 0 stayed where the potentials put them, and those tagged 2 moved as one body. The undoped stacks' and crystalline oxides' values were calculated beforehand in the DFT code, with the same PAW files. A threshold shift is the vacuum step of a blank, which is the same stack with a layer of HfO₂, less this stack's.", "check_against_measurements": "This method missed its check: for six elements, differences between mean shifts were 0.32 V off, where 0.25 was allowed and predicting no change gives 0.44. That supports a large change's direction, and not its size. The other quantities are unchecked. No measured shift was compared for Bi. Measured with Ti alone, in other stacks: about +0.25 V for 1 nm of its oxide (Maeng et al., Applied Physics Letters 96, 082905, 2010).", "limits": "There is no silicon channel, gate metal or fixed charge, and the layer was put at the interface by hand. The potentials have no explicit long-range electrostatics. PET-MAD's energies favour large dipoles more than r²SCAN's do, so it probably exaggerates differences between layers. The slab's free faces can set its gap. The melt's height is fixed by an assumed volume for each oxide, which the added thickness mostly repeats.", "note": "This is one small glass. Its step scatters from glass to glass by 0.6 to 1.2 V, depending on the layer, so only the mean of many is a prediction. A state's shares are as the DFT code divides it among the atoms, and another division would give other shares.", "zero_of_the_shifts": "The blank only adds HfO₂ to HfO₂, which should shift nothing, yet its vacuum step lies 0.26 ± 0.05 V from that of the stack with no layer, for an unknown cause. So the zero of these shifts is unsure by about that much, and those from the blank were mostly more negative than the measured ones.", "threshold_shift_of_all_cells_V": {"mean": -0.28, "standard_error": 0.057, "cells": 126, "mean_from_the_stack_with_no_layer": -0.018}, "r2SCAN": {"vacuum_step_hafnia_less_silica_eV": -1.238, "slab_gap_eV": 3.329, "highest_filled_state_shares": {"O": 0.94, "Si": 0.01, "Hf": 0.02, "Ti": 0.02, "Bi": 0.01}, "lowest_empty_state_shares": {"O": 0.22, "Si": 0.0, "Hf": 0.02, "Ti": 0.72, "Bi": 0.04}, "threshold_shift_V": 0.322, "largest_force_left_eV_per_angstrom": 0.106, "dopants": {"Bi": {"effective_coordination_number": 2.89, "oxygen_bond_angstrom": 2.1, "share_of_its_oxygens_on_Si": 0.33, "share_of_its_oxygens_on_Hf": 0.0}, "Ti": {"effective_coordination_number": 4.0, "oxygen_bond_angstrom": 1.833, "share_of_its_oxygens_on_Si": 0.38, "share_of_its_oxygens_on_Hf": 0.33}}, "Si_O_Si_bridges": 43, "oxygens_on_one_Si": 10, "O_O_bonds": 0}, "structure_from_the_learned_potentials": {"cell_angstrom": [10.5, 10.5, 30.0], "elements": "O O O O O O O O O O Si O O Si O Si O Si Si Si O O Si O Si Si O O O O O O O O O Si Si Si Si O O O O Si Si Si Si O O O O O O Si O Si Si Si O Si Si O O O Si O O O O O O O O O Hf O O Hf O O O O Hf Hf O Hf Hf O O O O O O O Hf Hf Hf O O O Hf O O O O Hf O O O O O Hf Hf O O O O Hf O O O Hf Hf O O Hf Hf O O O Hf O Hf O O Hf Hf O Hf O Hf O O O O Ti Ti O O Ti O O O O O Bi Ti O O Ti O O Bi O O O Ti", "tags": "11111101011001100110110011000111111010000000110010101101010001010100000021221212222211112112111112211221111222121222221121212211222221111121221111111111111111111111111", "positions_angstrom": [[0.116, 2.054, 14.546], [4.692, 5.272, 18.9], [9.452, 10.001, 11.248], [1.236, 0.526, 10.47], [3.979, 3.785, 16.473], [9.74, 5.117, 11.544], [4.453, 9.65, 7.169], [9.528, 9.925, 13.969], [8.537, 1.467, 6.72], [8.161, 7.013, 10.995], [3.278, 5.584, 12.077], [7.376, 3.233, 5.407], [0.946, 4.693, 7.409], [3.836, 2.694, 12.823], [5.713, 0.077, 10.976], [6.876, 3.673, 9.331], [5.668, 2.308, 6.932], [5.973, 0.656, 12.472], [1.579, 2.096, 10.714], [7.638, 4.477, 6.448], [7.517, 4.637, 10.412], [6.975, 2.113, 9.812], [7.037, 1.801, 6.192], [3.736, 7.984, 9.228], [0.55, 4.398, 12.106], [10.369, 10.284, 9.961], [4.227, 7.091, 6.821], [0.634, 2.072, 7.0], [2.06, 8.692, 7.302], [10.111, 6.948, 17.148], [0.33, 9.556, 16.235], [4.092, 5.816, 10.711], [7.606, 0.829, 12.585], [0.474, 2.839, 11.651], [9.131, 4.12, 15.326], [10.15, 5.696, 7.433], [6.846, 6.95, 14.996], [1.544, 3.213, 7.738], [5.978, 0.838, 9.579], [6.539, 0.26, 5.815], [0.088, 8.867, 9.135], [5.784, 6.479, 8.798], [7.687, 3.846, 7.946], [4.573, 2.698, 8.058], [7.004, 7.463, 12.054], [4.826, 7.036, 9.984], [0.469, 8.68, 7.553], [9.09, 5.178, 6.308], [5.691, 7.738, 11.15], [5.279, 3.87, 8.973], [3.307, 6.86, 13.068], [10.352, 9.984, 6.777], [3.887, 4.309, 12.871], [8.628, 10.02, 12.645], [9.738, 0.863, 8.907], [0.127, 3.639, 14.998], [5.798, 6.813, 7.19], [8.786, 5.664, 10.385], [4.536, 1.378, 9.014], [9.944, 0.983, 7.307], [3.575, 8.362, 7.639], [7.53, 8.844, 12.655], [6.461, 5.6, 6.361], [1.807, 5.202, 11.52], [6.073, 9.755, 7.032], [5.354, 2.163, 12.541], [9.519, 5.755, 8.926], [6.605, 8.215, 6.88], [3.15, 3.108, 7.397], [6.627, 10.364, 8.448], [1.504, 2.949, 9.326], [10.481, 7.232, 7.036], [4.63, 1.401, 22.775], [6.076, 3.492, 14.836], [1.127, 8.122, 24.165], [1.125, 9.376, 22.582], [8.028, 1.429, 15.12], [6.376, 5.537, 23.065], [4.754, 7.766, 18.917], [1.13, 6.65, 22.777], [6.376, 4.163, 24.535], [8.123, 9.378, 22.582], [9.877, 5.539, 23.065], [4.629, 2.87, 24.167], [8.358, 7.482, 15.125], [1.14, 4.011, 20.403], [10.017, 1.216, 19.043], [2.181, 8.049, 17.885], [8.126, 6.653, 22.775], [9.878, 5.257, 20.903], [4.452, 2.507, 18.844], [1.13, 4.125, 22.585], [2.818, 7.987, 20.592], [6.395, 7.993, 20.835], [3.031, 6.568, 19.178], [1.167, 9.176, 20.548], [2.883, 1.361, 19.305], [2.879, 1.723, 24.592], [2.876, 4.164, 24.543], [9.834, 1.328, 17.135], [8.048, 3.958, 20.512], [9.872, 1.724, 24.592], [2.879, 6.974, 24.593], [6.328, 5.284, 20.95], [6.344, 10.474, 20.899], [6.388, 6.633, 19.362], [2.923, 5.301, 20.869], [6.376, 9.414, 24.54], [8.127, 1.406, 22.766], [4.627, 6.653, 22.773], [4.506, 0.008, 18.99], [9.874, 0.288, 23.066], [4.657, 3.845, 20.397], [6.376, 6.972, 24.592], [9.877, 6.974, 24.591], [4.633, 9.377, 22.58], [4.624, 4.125, 22.584], [2.876, 0.288, 23.065], [2.847, 0.049, 20.954], [6.486, 2.741, 20.273], [1.126, 1.401, 22.782], [4.678, 9.181, 20.466], [4.628, 8.122, 24.165], [1.169, 5.539, 19.004], [2.877, 9.415, 24.534], [8.127, 2.872, 24.161], [6.163, 1.282, 18.552], [2.637, 1.044, 17.047], [8.127, 4.13, 22.579], [6.382, 1.721, 24.59], [8.126, 8.123, 24.166], [9.875, 4.166, 24.536], [6.379, 0.285, 23.064], [3.204, 2.182, 14.237], [0.947, 7.262, 14.692], [9.706, 6.473, 19.021], [8.04, 9.324, 20.401], [10.126, 7.982, 20.267], [1.127, 2.874, 24.169], [5.3, 10.361, 13.693], [2.878, 5.536, 23.07], [9.872, 9.415, 24.537], [9.913, 10.486, 20.873], [3.23, 9.197, 15.652], [8.042, 0.362, 19.005], [2.758, 2.606, 15.975], [10.056, 7.866, 15.649], [6.709, 2.911, 17.504], [8.001, 7.845, 18.926], [9.639, 0.778, 15.402], [6.439, 5.833, 16.117], [2.979, 2.202, 11.523], [5.743, 0.302, 16.706], [1.211, 10.365, 18.874], [5.786, 8.15, 15.326], [2.934, 6.984, 15.11], [1.941, 9.648, 17.064], [6.69, 6.524, 13.376], [0.652, 4.482, 13.702], [5.824, 4.073, 16.467], [1.194, 2.511, 18.994], [1.309, 3.726, 16.102], [7.851, 3.117, 13.892], [8.037, 5.266, 18.964], [9.616, 2.785, 20.249], [2.891, 2.811, 20.779], [5.063, 9.805, 15.431]]}, "structure_after_r2SCAN": {"cell_angstrom": [10.5, 10.5, 30.0], "elements": "O O O O O O O O O O Si O O Si O Si O Si Si Si O O Si O Si Si O O O O O O O O O Si Si Si Si O O O O Si Si Si Si O O O O O O Si O Si Si Si O Si Si O O O Si O O O O O O O O O Hf O O Hf O O O O Hf Hf O Hf Hf O O O O O O O Hf Hf Hf O O O Hf O O O O Hf O O O O O Hf Hf O O O O Hf O O O Hf Hf O O Hf Hf O O O Hf O Hf O O Hf Hf O Hf O Hf O O O O Ti Ti O O Ti O O O O O Bi Ti O O Ti O O Bi O O O Ti", "tags": "11111101011001100110110011000111111010000000110010101101010001010100000021221212222211112112111112211221111222121222221121212211222221111121221111111111111111111111111", "positions_angstrom": [[0.295, 2.207, 14.463], [4.616, 5.481, 18.697], [9.466, 10.004, 11.237], [1.232, 0.538, 10.48], [4.1, 3.894, 16.296], [9.749, 5.198, 11.543], [4.453, 9.65, 7.169], [9.51, 9.978, 13.943], [8.537, 1.467, 6.72], [8.13, 7.046, 10.942], [3.264, 5.616, 11.999], [7.376, 3.233, 5.407], [0.946, 4.693, 7.409], [3.863, 2.751, 12.749], [5.711, 0.083, 10.97], [6.876, 3.673, 9.331], [5.668, 2.308, 6.932], [6.004, 0.752, 12.418], [1.56, 2.112, 10.711], [7.638, 4.477, 6.448], [7.535, 4.63, 10.414], [6.98, 2.112, 9.802], [7.037, 1.801, 6.192], [3.736, 7.984, 9.228], [0.595, 4.473, 11.997], [10.379, 10.287, 9.954], [4.227, 7.091, 6.821], [0.634, 2.072, 7.0], [2.06, 8.692, 7.302], [10.12, 7.29, 16.958], [0.356, 9.81, 16.076], [4.172, 5.802, 10.695], [7.638, 0.899, 12.496], [0.45, 2.896, 11.613], [9.24, 4.285, 15.108], [10.15, 5.696, 7.433], [6.83, 7.062, 14.922], [1.544, 3.213, 7.738], [5.978, 0.838, 9.579], [6.539, 0.26, 5.815], [0.088, 8.867, 9.135], [5.784, 6.479, 8.798], [7.687, 3.846, 7.946], [4.573, 2.698, 8.058], [6.993, 7.518, 12.01], [4.837, 7.055, 9.976], [0.469, 8.68, 7.553], [9.09, 5.178, 6.308], [5.677, 7.804, 11.123], [5.279, 3.87, 8.973], [3.237, 6.922, 12.944], [10.352, 9.984, 6.777], [3.841, 4.36, 12.839], [8.614, 10.067, 12.608], [9.738, 0.863, 8.907], [0.252, 3.808, 14.868], [5.798, 6.813, 7.19], [8.775, 5.692, 10.373], [4.536, 1.378, 9.014], [9.944, 0.983, 7.307], [3.575, 8.362, 7.639], [7.516, 8.898, 12.614], [6.461, 5.6, 6.361], [1.838, 5.221, 11.324], [6.073, 9.755, 7.032], [5.384, 2.26, 12.42], [9.519, 5.755, 8.926], [6.605, 8.215, 6.88], [3.15, 3.108, 7.397], [6.627, 10.364, 8.448], [1.504, 2.949, 9.326], [10.481, 7.232, 7.036], [4.567, 1.67, 22.551], [6.219, 3.679, 14.655], [1.064, 8.392, 23.941], [1.062, 9.645, 22.358], [8.143, 1.634, 14.907], [6.313, 5.807, 22.84], [4.686, 7.981, 18.703], [1.067, 6.92, 22.553], [6.313, 4.432, 24.311], [8.061, 9.647, 22.358], [9.814, 5.809, 22.84], [4.566, 3.14, 23.942], [8.319, 7.639, 15.012], [1.071, 4.258, 20.19], [9.982, 1.464, 18.876], [2.119, 8.268, 17.737], [8.064, 6.923, 22.55], [9.808, 5.541, 20.681], [4.44, 2.698, 18.702], [1.067, 4.394, 22.361], [2.756, 8.222, 20.395], [6.352, 8.246, 20.585], [2.972, 6.782, 18.987], [1.115, 9.412, 20.339], [2.832, 1.604, 19.131], [2.816, 1.992, 24.368], [2.814, 4.433, 24.319], [9.827, 1.582, 16.972], [7.999, 4.228, 20.292], [9.809, 1.994, 24.368], [2.816, 7.244, 24.368], [6.281, 5.553, 20.72], [6.275, 10.745, 20.607], [6.332, 6.866, 19.106], [2.857, 5.556, 20.67], [6.314, 9.684, 24.316], [8.065, 1.675, 22.542], [4.564, 6.922, 22.549], [4.403, 0.193, 18.787], [9.812, 0.558, 22.841], [4.609, 4.086, 20.202], [6.313, 7.241, 24.367], [9.814, 7.243, 24.366], [4.57, 9.646, 22.356], [4.561, 4.395, 22.36], [2.814, 0.558, 22.84], [2.772, 0.296, 20.753], [6.451, 2.994, 20.123], [1.063, 1.67, 22.558], [4.61, 9.387, 20.253], [4.566, 8.391, 23.94], [1.108, 5.775, 18.795], [2.814, 9.684, 24.309], [8.064, 3.142, 23.937], [6.124, 1.434, 18.489], [2.658, 1.252, 16.908], [8.064, 4.399, 22.355], [6.319, 1.99, 24.365], [8.063, 8.392, 23.942], [9.813, 4.435, 24.312], [6.316, 0.555, 22.84], [3.295, 2.199, 14.163], [0.882, 7.505, 14.47], [9.644, 6.737, 18.792], [8.017, 9.533, 20.169], [10.029, 8.259, 20.052], [1.064, 3.143, 23.945], [5.346, 10.495, 13.66], [2.815, 5.805, 22.845], [9.809, 9.685, 24.313], [9.879, 10.746, 20.675], [3.21, 9.35, 15.51], [8.044, 0.561, 18.809], [2.82, 2.77, 15.836], [10.017, 8.166, 15.424], [6.772, 3.016, 17.396], [7.943, 8.08, 18.679], [9.727, 0.972, 15.276], [6.474, 5.974, 16.084], [2.965, 2.234, 11.497], [5.784, 0.407, 16.616], [1.165, 10.608, 18.681], [5.727, 8.231, 15.214], [2.842, 7.149, 14.967], [1.95, 9.864, 16.918], [6.689, 6.566, 13.323], [0.83, 4.617, 13.574], [5.936, 4.169, 16.313], [1.151, 2.753, 18.8], [1.416, 3.973, 15.978], [7.966, 3.302, 13.67], [7.995, 5.504, 18.719], [9.577, 3.059, 20.049], [2.829, 3.076, 20.582], [5.063, 9.917, 15.368]]}, "run_times": ["melt and quench of 2 cells with the learned potential PET-MAD, 64 runs (167 atoms): 2,158 to 6,281 s each on 4 vCPUs (AMD EPYC, Intel Xeon).", "r²SCAN relaxation, 128 runs (167 atoms): 103 to 1,185 s each on 16 vCPUs (AMD EPYC, Intel Xeon).", "HSE06 single point, 4 runs (167 atoms): 488 to 725 s each on 16 vCPUs (AMD EPYC, Intel Xeon)."]}